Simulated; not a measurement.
{"material": "amorphous Dy₀.₆Al₀.₄O₀.₉₁N₀.₃₉ on monolayer MoSe₂", "family": "amorphous insulators on monolayer channels", "design": {"channel": "MoSe2", "host": "Dy", "guest": "Al", "share": 0.4, "nitrogen": 0.3}, "what": "one periodic stack of amorphous Dy₀.₆Al₀.₄O₀.₉₁N₀.₃₉ and monolayer MoSe₂, with two interfaces", "formula": "Al23Dy34Mo12H8N23O55Se24", "method": "A stack is periodic, with one perfect trigonal prismatic sheet of 12 formula units between the two faces of a film of the insulator. The film was melted and quenched alone by the learned potential PET-MAD, with every mass set to 25 u, and four hydrogens on each face, which extra anions balance (two H₂O in an oxide). Restraints kept it within 21 Å, the anions apart, and each hydrogen on an anion near its face. That potential, with D3's dispersion, laid the sheet on the film and set the stack's height. Then r²SCAN+rVV10 relaxed its atoms for up to about eight steps at Γ, and r²SCAN at one other k-point lined up the sheet and the film's middle by the potentials at their atoms. The insulator's edges are medians over 6 cells of the glass alone, which PET-MAD quenched and r²SCAN relaxed. They are from PBE0 with 1/ε∞ of exact exchange, in one snapshot of PET-MAD's zero-point and 300 K vibrations. The sheet is cut from the 2H crystal, as r²SCAN+rVV10 relaxes that. Its edges are the free sheet's in HSE06, each moved as spin–orbit coupling moves r²SCAN's. The code is our DFT code, but for the crystal, the spin–orbit shifts and the glass's ε∞, which are VASP's.", "check_against_measurements": {"summary": "This method failed its check, against 20 barriers for holes by photoemission on MoS₂ and WS₂ of one or more layers. A change of insulator was 1.31 eV off (root mean square), where 0.5 was allowed and predicting no change gives 1.28. The values were 1.0 eV off, and the worst, one each of TiO₂ and ZnO, 2.5 eV. Three changes of channel on silica were 0.95 eV off, against 0.57. Six conduction edges by internal photoemission were from 0.4 eV too low to 1.4 eV too high. These figures are from before hydrogen was tethered to the anions in the melt. The channel's gap, which the barrier for electrons subtracts, is unchecked, as are the density, the permittivity and the bonds.", "properties": {}}, "known_limit": "Where our DFT code holds a lanthanide's 4f shell in the core, it uses pslibrary's PAW files with an added f projector. That projector was set by agreement with VASP, so a repeat in VASP isn't wholly independent.", "caveats": ["The barriers rest on the dipoles of the film's faces, which the potential and the assumed amount of hydrogen set, and the standard errors leave that out. The potential feels no long-range field, and nothing keeps a film unpolarised. So a stack's barriers are for the film's middle, between faces whose own can differ by 2 eV. An insulator that is grown on a sheet may meet it quite differently, and its screening of the sheet's gap isn't included.", "A stack has a gap if r²SCAN gives it over 0.3 eV at its one k-point. The others are averaged in, and the mean is unsound if they are the majority.", "The learned potential treated Dy as Y. DFT has Dy with its 4f shell in the core, so the edges leave out any 4f levels.", "By our own rule, a cell is partly crystallised if its cations' strongest Bragg peak is over half a perfect crystal's. Glassy ones have 0.15 to 0.4 of it, and some lie between.", "The hybrid's gaps of these glasses can miss those of real films by about 2 eV either way. Silica's is 9.9 eV against a measured 8.9 (Afanas'ev and Stesmans, 2000).", "The quick quench leaves defects in some films, such as molecules of water, or silicon with under four anions."], "this_stack": {"electron_barrier_ev": 2.625, "hole_barrier_ev": -0.323, "r2scan_gap_at_one_k_point_ev": 0.52}, "mean_of_all_stacks": {"electron_barrier_ev": 2.353, "hole_barrier_ev": -0.049, "percent_with_a_gap": 68.75}, "partly_crystallised": false, "strongest_bragg_peak_of_the_cations": 0.231, "closest_pair_across_without_hydrogen": {"atoms": "Se–N", "angstrom": 2.92}, "hydrogens_on_no_anion": 0, "oxygens_with_two_or_more_hydrogens": 0, "quench_ps": 13.8, "structure_from_learned_potential": {"lattice_angstrom": [[11.46, 0.0, 0.0], [-5.73, 9.924, 0.0], [0.0, 0.0, 24.954]], "sites_fractional": [["Mo", 0.1534, 0.6612, 0.0669], ["Se", 0.8187, 0.3279, 0.0008], ["Se", 0.8173, 0.3249, 0.1321], ["Mo", 0.3162, 0.9914, 0.0665], ["Se", 0.9868, 0.6618, 0.0015], ["Se", 0.987, 0.6607, 0.1335], ["Mo", 0.1518, 0.1592, 0.0674], ["Se", 0.819, 0.8262, 0.0004], ["Se", 0.8178, 0.8262, 0.1338], ["Mo", 0.3189, 0.4935, 0.0664], ["Se", 0.9851, 0.1594, 0.0011], ["Se", 0.9842, 0.1597, 0.1335], ["Mo", 0.4841, 0.8258, 0.0657], ["Se", 0.1508, 0.4926, 0.0005], ["Se", 0.1519, 0.4938, 0.1329], ["Mo", 0.4836, 0.3253, 0.0674], ["Se", 0.1507, 0.9936, 0.0004], ["Se", 0.1519, 0.9927, 0.1341], ["Mo", 0.6514, 0.6614, 0.0667], ["Se", 0.3183, 0.3254, 0.0006], ["Se", 0.3179, 0.327, 0.1334], ["Mo", 0.8181, 0.9925, 0.0668], ["Se", 0.4853, 0.6594, 0.9995], ["Se", 0.4844, 0.6608, 0.1325], ["Mo", 0.6516, 0.1591, 0.0657], ["Se", 0.3181, 0.8272, 0.9996], ["Se", 0.3188, 0.8263, 0.1331], ["Mo", 0.8198, 0.4941, 0.0671], ["Se", 0.4835, 0.1596, 0.0005], ["Se", 0.4844, 0.1561, 0.1314], ["Mo", 0.9863, 0.8279, 0.0675], ["Se", 0.6498, 0.4924, 0.0024], ["Se", 0.6534, 0.4954, 0.1323], ["Mo", 0.9848, 0.3261, 0.0669], ["Se", 0.6523, 0.9926, 0.9994], ["Se", 0.6497, 0.9926, 0.1316], ["O", 0.4762, 0.0617, 0.3949], ["O", 0.6642, 0.7833, 0.6349], ["Dy", 0.6957, 0.3156, 0.4811], ["Dy", 0.4131, 0.8876, 0.7038], ["Dy", 0.1636, 0.1, 0.8126], ["Dy", 0.6436, 0.7067, 0.7175], ["Dy", 0.7049, 0.9907, 0.6331], ["Al", 0.1515, 0.8022, 0.7897], ["Dy", 0.9449, 0.6451, 0.4605], ["N", 0.2331, 0.9445, 0.841], ["Al", 0.6478, 0.975, 0.3011], ["O", 0.8324, 0.5997, 0.609], ["O", 0.8476, 0.3099, 0.8752], ["Dy", 0.822, 0.6635, 0.8173], ["Al", 0.2075, 0.9125, 0.5956], ["N", 0.7783, 0.982, 0.4482], ["Dy", 0.7788, 0.7773, 0.2729], ["O", 0.8689, 0.6735, 0.385], ["O", 0.7654, 0.3759, 0.3938], ["O", 0.0246, 0.6481, 0.8211], ["O", 0.7713, 0.9998, 0.2493], ["N", 0.1222, 0.7213, 0.5915], ["N", 0.8188, 0.5209, 0.8928], ["N", 0.8651, 0.3857, 0.7213], ["O", 0.5067, 0.9843, 0.2868], ["N", 0.3698, 0.2654, 0.7879], ["Al", 0.2632, 0.4081, 0.5382], ["O", 0.5527, 0.0824, 0.6539], ["Dy", 0.0174, 0.0347, 0.5004], ["Dy", 0.4367, 0.6144, 0.3466], ["N", 0.7917, 0.6191, 0.7288], ["N", 0.6532, 0.3819, 0.7981], ["O", 0.4695, 0.5371, 0.6544], ["O", 0.2671, 0.9578, 0.6623], ["O", 0.5148, 0.3346, 0.2289], ["O", 0.5258, 0.8569, 0.4958], ["O", 0.3181, 0.5728, 0.568], ["Dy", 0.953, 0.1508, 0.3038], ["Dy", 0.2314, 0.3099, 0.4095], ["O", 0.2901, 0.2426, 0.6571], ["O", 0.4334, 0.5455, 0.2619], ["O", 0.9763, 0.8049, 0.2679], ["Dy", 0.3201, 0.7705, 0.5262], ["O", 0.9339, 0.3515, 0.311], ["Al", 0.3702, 0.1405, 0.4043], ["Dy", 0.0778, 0.1201, 0.6295], ["N", 0.1043, 0.2523, 0.5462], ["Dy", 0.5503, 0.9199, 0.4099], ["Dy", 0.0733, 0.5132, 0.764], ["Dy", 0.9535, 0.6324, 0.3135], ["O", 0.427, 0.7743, 0.6292], ["Dy", 0.5286, 0.5292, 0.4843], ["O", 0.8955, 0.1822, 0.6482], ["Dy", 0.4411, 0.9518, 0.8548], ["N", 0.1326, 0.0082, 0.5676], ["Al", 0.7197, 0.9487, 0.79], ["O", 0.4006, 0.376, 0.5496], ["O", 0.0794, 0.4098, 0.8352], ["N", 0.1896, 0.7241, 0.7278], ["N", 0.3467, 0.1383, 0.3287], ["O", 0.5541, 0.1895, 0.8722], ["O", 0.7086, 0.5142, 0.4711], ["N", 0.2123, 0.1126, 0.4403], ["Al", 0.4942, 0.211, 0.808], ["N", 0.4665, 0.5618, 0.7698], ["Dy", 0.5766, 0.4415, 0.6098], ["O", 0.5913, 0.886, 0.8403], ["Al", 0.7149, 0.3473, 0.8651], ["Dy", 0.1219, 0.974, 0.3203], ["O", 0.9012, 0.8062, 0.487], ["O", 0.9881, 0.4434, 0.6123], ["Al", 0.5395, 0.1036, 0.5833], ["Al", 0.6751, 0.4149, 0.2613], ["O", 0.0614, 0.5633, 0.3837], ["Al", 0.704, 0.9768, 0.5147], ["O", 0.4864, 0.2755, 0.4484], ["Dy", 0.3356, 0.1682, 0.5238], ["Al", 0.9473, 0.9319, 0.7366], ["Dy", 0.9898, 0.728, 0.6846], ["N", 0.7431, 0.1062, 0.3537], ["N", 0.8405, 0.987, 0.5608], ["O", 0.3105, 0.7283, 0.8604], ["O", 0.9388, 0.8908, 0.6658], ["Dy", 0.6474, 0.4794, 0.3801], ["Dy", 0.3987, 0.1577, 0.6954], ["N", 0.7104, 0.5664, 0.2964], ["Dy", 0.7995, 0.8193, 0.4087], ["Dy", 0.3474, 0.3171, 0.2837], ["O", 0.844, 0.4722, 0.2403], ["Dy", 0.9144, 0.2622, 0.5516], ["O", 0.3087, 0.4604, 0.4694], ["O", 0.9121, 0.9497, 0.3366], ["O", 0.549, 0.2576, 0.5635], ["Al", 0.5127, 0.446, 0.8061], ["N", 0.6803, 0.1018, 0.5537], ["N", 0.1404, 0.4305, 0.6967], ["Dy", 0.0215, 0.5308, 0.8903], ["O", 0.6216, 0.8221, 0.3288], ["N", 0.8037, 0.8503, 0.7827], ["Dy", 0.3132, 0.399, 0.7146], ["O", 0.0245, 0.1536, 0.8655], ["O", 0.4245, 0.4106, 0.3621], ["O", 0.1512, 0.8092, 0.3485], ["Al", 0.4833, 0.1023, 0.3213], ["O", 0.596, 0.6484, 0.41], ["O", 0.0446, 0.8586, 0.761], ["Al", 0.4963, 0.6652, 0.6065], ["O", 0.8474, 0.251, 0.4673], ["Dy", 0.4631, 0.669, 0.8455], ["Al", 0.8467, 0.1456, 0.4176], ["Dy", 0.8223, 0.7894, 0.5795], ["O", 0.5939, 0.3468, 0.6837], ["O", 0.3645, 0.7418, 0.3862], ["O", 0.6008, 0.6351, 0.5577], ["Al", 0.206, 0.7287, 0.3936], ["O", 0.1367, 0.1678, 0.2815], ["O", 0.0141, 0.2495, 0.3898], ["O", 0.2184, 0.4474, 0.3433], ["Al", 0.9541, 0.5642, 0.5807], ["Al", 0.9633, 0.3472, 0.6726], ["O", 0.1837, 0.7501, 0.4628], ["O", 0.8988, 0.4778, 0.52], ["N", 0.6356, 0.9369, 0.7237], ["N", 0.5832, 0.5611, 0.8643], ["O", 0.8191, 0.1297, 0.7967], ["Al", 0.9385, 0.244, 0.8418], ["Dy", 0.2093, 0.6054, 0.6402], ["N", 0.4727, 0.0657, 0.7676], ["O", 0.3696, 0.9823, 0.5576], ["Al", 0.769, 0.2764, 0.3417], ["O", 0.072, 0.1044, 0.7385], ["Al", 0.7334, 0.4393, 0.7291], ["Al", 0.0613, 0.4204, 0.361], ["O", 0.6354, 0.2671, 0.3025], ["Dy", 0.6933, 0.1601, 0.7357], ["H", 0.4946, 0.2571, 0.2068], ["H", 0.3971, 0.5718, 0.2325], ["H", 0.7493, 0.0118, 0.2127], ["H", 0.8757, 0.4103, 0.2331], ["H", 0.7902, 0.5507, 0.926], ["H", 0.6042, 0.5287, 0.8988], ["H", 0.0359, 0.1569, 0.904], ["H", 0.1865, 0.9018, 0.8767]]}, "structure_after_r2scan": {"lattice_angstrom": [[11.46, 0.0, 0.0], [-5.73, 9.924, 0.0], [0.0, 0.0, 24.954]], "sites_fractional": [["Mo", 0.0892, 0.6621, 0.0673], ["Se", 0.7556, 0.3296, 0.9993], ["Se", 0.7524, 0.3241, 0.1333], ["Mo", 0.2539, 0.9922, 0.066], ["Se", 0.9231, 0.6622, 0.0014], ["Se", 0.9232, 0.6614, 0.1346], ["Mo", 0.0902, 0.1613, 0.0669], ["Se", 0.7571, 0.8271, 0.9999], ["Se", 0.7547, 0.8254, 0.1338], ["Mo", 0.257, 0.4933, 0.0665], ["Se", 0.9218, 0.1602, 0.0003], ["Se", 0.9226, 0.1609, 0.133], ["Mo", 0.4212, 0.8262, 0.0655], ["Se", 0.0877, 0.4928, 0.0016], ["Se", 0.0888, 0.4931, 0.1331], ["Mo", 0.4226, 0.3272, 0.0665], ["Se", 0.0878, 0.9936, 0.9998], ["Se", 0.0903, 0.995, 0.134], ["Mo", 0.5891, 0.6611, 0.0661], ["Se", 0.2566, 0.3269, 0.9996], ["Se", 0.2575, 0.3278, 0.1338], ["Mo", 0.7552, 0.9929, 0.0665], ["Se", 0.4227, 0.6595, 0.9988], ["Se", 0.4221, 0.6614, 0.1325], ["Mo", 0.5889, 0.1602, 0.0655], ["Se", 0.2543, 0.8266, 0.999], ["Se", 0.2566, 0.8277, 0.1333], ["Mo", 0.7569, 0.4942, 0.0675], ["Se", 0.421, 0.16, 0.9991], ["Se", 0.4205, 0.1575, 0.1313], ["Mo", 0.9235, 0.8283, 0.0679], ["Se", 0.5909, 0.4938, 0.0008], ["Se", 0.589, 0.4963, 0.1327], ["Mo", 0.9191, 0.3256, 0.0668], ["Se", 0.5891, 0.9935, 0.9987], ["Se", 0.5873, 0.9932, 0.1323], ["O", 0.4923, 0.0605, 0.3957], ["O", 0.6777, 0.7831, 0.6343], ["Dy", 0.7144, 0.3133, 0.4814], ["Dy", 0.4291, 0.8892, 0.7021], ["Dy", 0.1815, 0.098, 0.8112], ["Dy", 0.6558, 0.7095, 0.7173], ["Dy", 0.7166, 0.9894, 0.6313], ["Al", 0.1637, 0.8006, 0.7867], ["Dy", 0.9602, 0.6504, 0.4647], ["N", 0.2523, 0.9363, 0.8392], ["Al", 0.6621, 0.9735, 0.3016], ["O", 0.8472, 0.6009, 0.609], ["O", 0.8646, 0.3103, 0.8787], ["Dy", 0.8381, 0.6651, 0.8145], ["Al", 0.223, 0.9123, 0.5958], ["N", 0.7931, 0.9826, 0.4475], ["Dy", 0.7943, 0.7764, 0.2751], ["O", 0.8885, 0.6738, 0.3875], ["O", 0.7845, 0.3748, 0.3928], ["O", 0.0349, 0.6478, 0.8174], ["O", 0.7843, 0.9961, 0.2494], ["N", 0.1357, 0.7212, 0.5918], ["N", 0.8372, 0.5213, 0.8991], ["N", 0.8817, 0.3886, 0.7205], ["O", 0.5224, 0.9846, 0.2865], ["N", 0.3875, 0.2671, 0.7869], ["Al", 0.2783, 0.4086, 0.5382], ["O", 0.5678, 0.0831, 0.6528], ["Dy", 0.036, 0.0381, 0.502], ["Dy", 0.4579, 0.6146, 0.3472], ["N", 0.808, 0.6233, 0.7272], ["N", 0.6752, 0.3965, 0.8001], ["O", 0.4843, 0.5381, 0.6542], ["O", 0.285, 0.9587, 0.6621], ["O", 0.534, 0.3346, 0.2296], ["O", 0.5412, 0.8555, 0.4959], ["O", 0.3347, 0.5749, 0.5675], ["Dy", 0.9686, 0.1434, 0.3033], ["Dy", 0.2484, 0.3075, 0.4093], ["O", 0.3065, 0.2417, 0.6562], ["O", 0.4666, 0.5558, 0.2612], ["O", 0.9936, 0.8062, 0.2689], ["Dy", 0.3364, 0.7704, 0.5265], ["O", 0.9488, 0.3411, 0.3065], ["Al", 0.3881, 0.1408, 0.4058], ["Dy", 0.0937, 0.1216, 0.6305], ["N", 0.1209, 0.252, 0.5476], ["Dy", 0.5671, 0.9185, 0.4103], ["Dy", 0.0888, 0.5119, 0.7615], ["Dy", 0.9718, 0.6351, 0.3156], ["O", 0.4434, 0.7775, 0.628], ["Dy", 0.5448, 0.5278, 0.4847], ["O", 0.9022, 0.1809, 0.6502], ["Dy", 0.4695, 0.9771, 0.8504], ["N", 0.1461, 0.0068, 0.569], ["Al", 0.7245, 0.9414, 0.7905], ["O", 0.4171, 0.3794, 0.5502], ["O", 0.0882, 0.4014, 0.8314], ["N", 0.2087, 0.7259, 0.7272], ["N", 0.3661, 0.1433, 0.3299], ["O", 0.5725, 0.1956, 0.8714], ["O", 0.7255, 0.5136, 0.4714], ["N", 0.2293, 0.1123, 0.4411], ["Al", 0.52, 0.2251, 0.8056], ["N", 0.478, 0.5636, 0.7701], ["Dy", 0.5959, 0.4458, 0.6102], ["O", 0.5835, 0.8724, 0.8369], ["Al", 0.7365, 0.3532, 0.8672], ["Dy", 0.1393, 0.9739, 0.3222], ["O", 0.9136, 0.8075, 0.4887], ["O", 0.0045, 0.4434, 0.6117], ["Al", 0.5542, 0.1046, 0.5822], ["Al", 0.6946, 0.4159, 0.2634], ["O", 0.0884, 0.5601, 0.3743], ["Al", 0.7202, 0.9794, 0.5139], ["O", 0.5042, 0.2752, 0.4499], ["Dy", 0.3522, 0.1712, 0.5257], ["Al", 0.9598, 0.9349, 0.7372], ["Dy", 0.0043, 0.7336, 0.6822], ["N", 0.7588, 0.1042, 0.3539], ["N", 0.8556, 0.992, 0.5609], ["O", 0.2812, 0.6714, 0.8737], ["O", 0.9504, 0.8942, 0.6663], ["Dy", 0.6658, 0.4786, 0.3822], ["Dy", 0.4177, 0.1602, 0.6939], ["N", 0.7302, 0.5678, 0.2985], ["Dy", 0.8162, 0.8199, 0.4101], ["Dy", 0.3618, 0.3202, 0.2858], ["O", 0.8644, 0.472, 0.2421], ["Dy", 0.9303, 0.2628, 0.5515], ["O", 0.3232, 0.4572, 0.4689], ["O", 0.9285, 0.9471, 0.3375], ["O", 0.5611, 0.2585, 0.5657], ["Al", 0.5249, 0.4501, 0.8067], ["N", 0.6939, 0.1069, 0.5498], ["N", 0.1562, 0.4291, 0.6948], ["Dy", 0.0592, 0.5409, 0.8851], ["O", 0.64, 0.8222, 0.3294], ["N", 0.8173, 0.8503, 0.7844], ["Dy", 0.3286, 0.3986, 0.7138], ["O", 0.0402, 0.1521, 0.8642], ["O", 0.4441, 0.412, 0.3645], ["O", 0.1703, 0.8108, 0.3503], ["Al", 0.4997, 0.1018, 0.3225], ["O", 0.6141, 0.6494, 0.4105], ["O", 0.0617, 0.8645, 0.7603], ["Al", 0.5108, 0.6653, 0.6058], ["O", 0.8711, 0.2545, 0.4666], ["Dy", 0.4576, 0.6561, 0.8474], ["Al", 0.866, 0.147, 0.4172], ["Dy", 0.8358, 0.7929, 0.5798], ["O", 0.6113, 0.3503, 0.6844], ["O", 0.382, 0.7379, 0.3855], ["O", 0.6178, 0.6369, 0.5571], ["Al", 0.2228, 0.7233, 0.3927], ["O", 0.1536, 0.1624, 0.2798], ["O", 0.0327, 0.2487, 0.3869], ["O", 0.2389, 0.4338, 0.3347], ["Al", 0.9685, 0.5634, 0.5815], ["Al", 0.9786, 0.3483, 0.6717], ["O", 0.1953, 0.7374, 0.462], ["O", 0.9111, 0.476, 0.521], ["N", 0.6507, 0.9336, 0.7225], ["N", 0.5847, 0.5566, 0.8676], ["O", 0.8204, 0.122, 0.8003], ["Al", 0.9474, 0.2395, 0.8425], ["Dy", 0.2256, 0.6072, 0.64], ["N", 0.4984, 0.0755, 0.7678], ["O", 0.3838, 0.9817, 0.5571], ["Al", 0.7876, 0.2748, 0.3409], ["O", 0.0871, 0.1067, 0.7392], ["Al", 0.7515, 0.4434, 0.7289], ["Al", 0.0844, 0.4153, 0.3531], ["O", 0.6533, 0.2652, 0.302], ["Dy", 0.7136, 0.1583, 0.7322], ["H", 0.5091, 0.2428, 0.2212], ["H", 0.4188, 0.5782, 0.2352], ["H", 0.7711, 0.0206, 0.2138], ["H", 0.8977, 0.4096, 0.2458], ["H", 0.7904, 0.5676, 0.916], ["H", 0.6019, 0.5167, 0.9007], ["H", 0.0566, 0.1581, 0.9023], ["H", 0.2063, 0.8887, 0.8744]]}, "definitions": "The barrier for holes is the channel's valence edge less the insulator's, and that for electrons is the insulator's conduction edge less the channel's. By our own rule, the glass's valence edge passes over one filled level for every 20 anions, which in oxides usually puts it 0.2 to 0.7 eV under the highest, and with nitrogen can put it further. Its conduction edge passes over up to as many empty levels that are spread over fewer than ten atoms.", "run_times": ["r²SCAN and HSE06 on the channel in our DFT code, 2 runs (3 to 12 atoms): 10 to 58 s each on 16 vCPUs (AMD EPYC).", "melt, quench and vibrations of the glass with PET-MAD, 6 runs (108 atoms): 2,510 to 3,052 s each on 4 vCPUs (AMD EPYC).", "r²SCAN relaxation of the glass in our DFT code, 6 runs (108 atoms): 122 to 283 s each on 16 vCPUs (AMD EPYC).", "levels of the glass in our DFT code, once with HSE06 and twice with dielectric-dependent PBE0, 6 runs (108 atoms): 215 to 711 s each on 16 vCPUs (AMD EPYC, Intel Xeon).", "melt and quench of the film with PET-MAD, 16 runs (143 atoms): 2,087 to 2,747 s each on 4 vCPUs (AMD EPYC).", "relaxation of the sheet on the film with PET-MAD and D3, 16 runs (179 atoms): 453 to 645 s each on 4 vCPUs (AMD EPYC).", "r²SCAN+rVV10 relaxation of the stack in our DFT code, 16 runs (179 atoms): 103 to 230 s each on 16 vCPUs (AMD EPYC, Intel Xeon)."]}